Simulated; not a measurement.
{"title": "A matched pair for the selective deposition of HfO₂: Hf(MeCp)₂Me(OMe), with no inhibitor, on H-covered Ru and on SiO₂", "precursor": "Hf(MeCp)₂Me(OMe) [methoxo(methyl)bis(methylcyclopentadienyl)hafnium]", "series": ["Selective deposition: Hf(MeCp)₂Me(OMe) [methoxo(methyl)bis(methylcyclopentadienyl)hafnium], with no inhibitor, on two surfaces. The first is each member in turn, and the second is amorphous SiO₂ with 4.1 OH per nm²", "Selective deposition: each precursor, with no inhibitor, on two surfaces. The first is Ru(0001), with a full layer of H in fcc hollows, and the second is amorphous SiO₂ with 4.1 OH per nm²"], "method": "Plane-wave PAW DFT, on periodic slabs. Learned potentials quenched any glass and proposed the poses and paths, and r²SCAN+rVV10 refined the lowest, so it gives the structures, bond lengths and charges. The other functionals' energies are single points on those structures, with hybrids only where the slab has a gap. A lower pose or path may exist, and only a few sorts of first reaction were searched.", "known_errors": "Such calculations failed our test of whether they predict a measured selectivity. A kinetic rule, which we fixed beforehand, turned their energies into a call of growth on one surface, on the other, or with no selectivity. It was right for 22 of 50 published cases (44%), where always saying “no selectivity” is right for 25. Of the 25 selective cases it got 6 and had 3 backwards, and it called 9 of the other 25 selective. Where all the functionals agreed it was right for 19 of 38. On 24 further cases it got 11, as does that same guess. This tests the slabs, the energies and that rule together, and says nothing of any one energy's accuracy. The simpler comparisons of rates that are given here weren't tested themselves, and neither they nor the methods' agreement should be read as a forecast of whether or where a film grows. Each surface is one small, ideal patch, which is taken to stay as it is. A rate is that of the most reactive site that was found, however scarce, so a face with few such sites can seem as reactive as one with many. Steps, grain boundaries, dirt, later reactions, the precursor's decomposition in the gas and the growth of nuclei are left out, so a ratio of first steps' rates isn't a film's selectivity. This method's transition states missed our check against measurements: r²SCAN+rVV10 put 18 of 19, mostly of small molecules on silicon and metals, lower against the gas than experiments do, and was off by 0.38 eV on average (76% of their mean size, or 3.7 decades in a rate at 250 °C), and rev-vdW-DF2 by 0.30 eV (59%). A second check judged r²SCAN+rVV10's mean errors by pass marks that we fixed beforehand. Its measurements are mostly of small molecules, and its desorptions mostly of weakly bound ones, near 200 K. The 55 free-energy barriers to desorption from metals were 22% off, mostly too high, which passes, but is no better than guessing one value for all (rev-vdW-DF2 was 30% off, mostly too low, and misses). Without Au and Ag r²SCAN+rVV10's error is 32%, which would miss. The 31 on bare oxides and graphite were 18% off, which passes (rev-vdW-DF2 was 29% off, and misses). The 20 prefactors of desorption were 1.5 decades off, mostly too high, which only just passes, but is no better than guessing one value for all. The 16 free-energy barriers to a first reaction on metals were 26% off, mostly too low, which misses (rev-vdW-DF2 was 26% off, mostly too low, and misses). The 14 free-energy barriers to a layer's decomposition on metals were 51% off, mostly too high, which misses, and is no better than guessing one value for all (rev-vdW-DF2 was 50% off, and misses). The worst was four times too high, in a perfect layer that left its fragments no free site, and 3 more layers gave no value. The 10 chances that a precursor reacts at a collision were 4.2 decades off, too high in 8, which misses, and is no better than guessing one value for all (rev-vdW-DF2 was 4.0 decades off, too high in 8, and misses). About half of those references are our estimates from the dose that saturates a face, whereas the calculation is for its best site. The 12 chances that H₂ or CH₄ reacts at a collision with a metal were 1.6 decades off, too high in 12, which passes (rev-vdW-DF2 was 1.0 decades off, too high in 10, and passes). The 43 full layers' densities were 27% off, which misses. On metals the outcome was right for 42 of 43 molecules that react on heating, and 18 of 27 that leave whole, which misses. Another 5 of its slowest cases hadn't ended. No rate was checked for a precursor of Mo, Ru or Hf, on a native oxide, or for any precursor on a layer. The SiO₂ slab isn't in its lowest form. The values here count from the slab as it was prepared, unless they say otherwise.", "definitions": "Energies are electronic ones, in eV, with no zero-point term. A binding energy, a top and a reaction energy count from the surface and the molecule apart, and are negative where they lie lower. A reaction's top is its highest saddle, or what stands in for one, and its products may lie higher still. Its barrier is that top above the whole molecule's bound state, as it's given. No barrier was searched between that state and the gas or a path's start, so the desorption barrier is taken as the binding's size. A reaction's values are those of the site where its path was followed, and its product may lie lower at another. A table of the fastest reaction's rates takes each method's own fastest at each temperature. A star marks what is bound to the surface, and ·H a molecule or ligand that has taken up a hydrogen.", "rates": {"about": "Rates are by transition-state theory, from each named method's energies on r²SCAN+rVV10's structures, with a value for each temperature. The spread is the range of the methods' logarithms. rev-vdW-DF2 and optB88-vdW are close kin, so their agreement shows little. Gases are ideal, with their translation, rigid rotation, symmetry number and spin. Calculated vibrations are r²SCAN+rVV10's harmonic ones, of the whole molecule and of the surface's light atoms that it engages. A small imaginary one counts as real, and any under 50 cm⁻¹ is raised to that. Estimated vibrations come from a rule of ours, which turns a gas's rigid motions into soft vibrations and is fitted to calculated ones, so their prefactors are only typical ones. On 919 calculated states, most of them outside that fit, it misses the free energy's thermal part by 12% on average (about 13-fold in a rate at 280 °C), and by far more with bulky ligands, so it's shifted to match a like calculated state where there is one. Every site is taken to cover 0.2 nm², to match the calculated one, to ignore its neighbours and to trap each molecule that strikes it while it's empty. Desorption follows from that by detailed balance. “At once” marks a constant over kT/h, about 10¹³ s⁻¹, where this theory fails and no spread is given. A reaction's rate is how fast an unreacted site is converted for good, if that were its only reaction. A product can fall back until its by-product leaves, or until a further step uses it up, which is assumed to take a second. Only the time that a site spends unreacted is counted, so a rate can exceed that step's. An H atom that splits off an arriving molecule on a metal is assumed not to return. The rate includes the wait for a molecule, so it can't exceed the collisions, and methods that all reach that limit may still differ on the barrier. Tunnelling, other conformers and a weakly bound molecule's free gliding are left out, so the spread isn't the whole error. These are single steps on an ideal face, and not rates of growth.", "celsius": [150, 250, 350]}, "surfaces": {"H-covered Ru": {"is": "Ru(0001), with a full layer of H in fcc hollows", "work_function_eV": {"r²SCAN+rVV10": 5.07}}, "SiO₂": {"is": "amorphous SiO₂ with 4.1 OH per nm²", "note": "This is one patch of 1.5 nm² of one glass, whose sites differ from each other and from other patches'. It has strained small rings, and hollows about 5 Å deep.", "its_form_here": "These are the values of another form of the surface, 0.02 eV below the prepared one in r²SCAN+rVV10, to which it relaxed once a molecule was taken off.", "slab's_band_edges_from_the_vacuum_eV": {"r²SCAN+rVV10": {"highest_filled": -7.93, "lowest_empty": -1.73}, "HSE06-D3(BJ)": {"highest_filled": -8.87, "lowest_empty": -1.54}}}}, "precursor_on_the_clean_surfaces": {"H-covered Ru": {"cell": "1.01 nm², 80 atoms before the gas, 3×3 k-points and 540 eV", "doubts": ["A ligand's leaving with one of the face's H wasn't among the sorts that were searched, and its top might be lower.", "Some of these results are doubtful; see the notes after them."], "whole_molecule": {"held_by": "no bond or hydrogen bond, going by distances", "shortest_distances_Å": {"its H to the face's Ru": 2.79}, "bader_charge_of_the_bound_molecule_e": 0.0, "binding_energy_eV": {"r²SCAN+rVV10": -0.91, "rev-vdW-DF2": -0.75, "optB88-vdW": -1.0, "spread": "0.25 eV (27%)"}, "vibrations": "calculated", "desorption": {"log10_prefactor_per_second_at_250_C": 18.6, "log10_rate_constant_per_second": {"r²SCAN+rVV10": [8.8, 10.7, 12.0], "rev-vdW-DF2": [10.8, 12.3, "at once"], "optB88-vdW": [7.7, 9.8, 11.2], "spread": [3.1, 2.5, null]}}}, "fastest_reaction_by_r²SCAN+rVV10_at_250_C": {"equation": "Hf(MeCp)₂Me(OMe) → C₁₄H₁₉HfO* + H*, by C–H scission", "doubts": ["Some of these results are doubtful; see the notes after them."], "sort": "scission of one of its C–H bonds", "lengths_at_its_top_Å": {"C–H, parting": 1.77}, "bader_charge_of_the_gas's_atoms_at_its_end_e": 0.0, "barrier_eV": {"r²SCAN+rVV10": 1.62, "rev-vdW-DF2": 1.58, "optB88-vdW": 1.7, "spread": "0.12 eV (7%)"}, "reaction_energy_eV": {"r²SCAN+rVV10": 0.28, "rev-vdW-DF2": 0.46, "optB88-vdW": 0.31, "spread": "0.18 eV (64%)"}, "vibrations": "calculated", "log10_prefactor_per_second_at_250_C": 12.8, "notes_on_the_results": {"doubts": ["By r²SCAN+rVV10 at 250 °C its H could return within a second, so its rate holds only if that H is carried off.", "Its reaction energy is that of a lower form of the product, to which no way was calculated."]}}, "log10_rate_of_the_fastest_reaction_per_site_per_second": {"r²SCAN+rVV10": [-9.8, -8.3, -7.3], "rev-vdW-DF2": [-11.4, -9.6, -8.4], "optB88-vdW": [-9.8, -8.3, -7.3], "spread": [1.6, 1.3, 1.1]}, "other_reactions": [{"equation": "Hf(MeCp)₂Me(OMe) → Hf(MeCp)₂(OMe)* + Me*", "doubts": ["Some of these results are doubtful; see the notes after them."], "r²SCAN+rVV10": {"reaction_energy_eV": -0.33}, "notes_on_the_results": {"doubts": ["Its top is a constrained structure, and no saddle.", "At 250 °C its product mostly falls back.", "On its path the molecule comes near its periodic image, so the values include that contact."]}}], "notes_on_the_results": {"doubts": ["The bound molecule comes within 2.9 Å of its periodic image, so its energy includes that contact."]}}, "SiO₂": {"cell": "1.45 nm², 101 atoms before the gas, 1×1 k-points and 540 eV", "whole_molecule": {"held_by": "1 hydrogen bond between its O and the face's H", "shortest_distances_Å": {"its O to the face's H": 1.56}, "its_most_stretched_bond": "Hf–O, by 4%", "bader_charge_of_the_bound_molecule_e": 0.09, "binding_energy_eV": {"r²SCAN+rVV10": -1.55, "rev-vdW-DF2": -1.45, "optB88-vdW": -1.84, "HSE06-D3(BJ)": -1.7, "ωB97M-V": -1.61, "spread": "0.39 eV (25%)"}, "vibrations": "calculated", "desorption": {"log10_prefactor_per_second_at_250_C": 20.0, "log10_rate_constant_per_second": {"r²SCAN+rVV10": [2.6, 6.0, 8.2], "rev-vdW-DF2": [3.8, 6.9, 9.0], "optB88-vdW": [-0.9, 3.1], "HSE06-D3(BJ)": [0.8, 4.5, 6.9], "ωB97M-V": [1.9, 5.4, 7.7]}}}, "fastest_reaction_by_r²SCAN+rVV10_at_250_C": {"equation": "O–H* + Hf(MeCp)₂Me(OMe) → O–Hf(MeCp)₂(OMe)* + CH₄", "doubts": ["Some of these results are doubtful; see the notes after them."], "sort": "exchange of its Me with the face's O–H", "lengths_at_its_top_Å": {"O–H, parting": 1.29, "Hf–C, parting": 2.41, "H–C, forming": 1.38, "Hf–O, forming": 3.57}, "barrier_eV": {"r²SCAN+rVV10": 0.81, "rev-vdW-DF2": 0.73, "optB88-vdW": 0.78, "HSE06-D3(BJ)": 0.91, "ωB97M-V": 1.0, "spread": "0.27 eV (33%)"}, "reaction_energy_with_the_by_product_in_the_gas_eV": {"r²SCAN+rVV10": -2.88, "rev-vdW-DF2": -2.74, "optB88-vdW": -3.15, "HSE06-D3(BJ)": -2.94, "ωB97M-V": -2.95, "spread": "0.41 eV (14%)"}, "desorption_barrier_of_the_by_product_eV": "The products lie under 0.1 eV higher apart than where the path ended, which may be a strained state.", "vibrations": "calculated and estimated", "log10_prefactor_per_second_at_250_C": 12.4, "notes_on_the_results": {"doubts": ["Another proposed path, which might be lower, came to nothing in DFT."]}}, "log10_rate_of_the_fastest_reaction_per_site_per_second": {"r²SCAN+rVV10": [3.4, 3.3, 2.2], "rev-vdW-DF2": [3.9, 3.1, 2.1], "optB88-vdW": [3.7, 4.1, 4.0], "HSE06-D3(BJ)": [2.4, 3.6, 2.7], "ωB97M-V": [2.5, 2.9, 1.7], "spread": [1.5, 1.2, 2.3]}, "other_reactions": [{"equation": "O–H* + Hf(MeCp)₂Me(OMe) → O–Hf(MeCp)₂Me* + MeOH", "r²SCAN+rVV10": {"reaction_energy_with_the_by_product_in_the_gas_eV": -1.07}}]}}, "run_times": {"about": "Measured hours of all the calculations that this pair draws on, most of which other records share. A card is a GPU.", "programs": ["dft", "dft", "PET-MAD-S 1.6.0", "simple-dftd3 1.7"], "r²SCAN+rVV10": {"core_hours": 1025.58}, "rev-vdW-DF2": {"core_hours": 33.28}, "optB88-vdW": {"core_hours": 38.23}, "HSE06-D3(BJ)": {"core_hours": 0.08, "card_hours": 0.05}, "ωB97M-V": {"core_hours": 0.22, "card_hours": 0.12}, "searches, and other runs": {"core_hours": 189.63, "card_hours": 0.09}}}